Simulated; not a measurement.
{"formula": "FeCoIr2Be2Si2", "space_group": "P-4m2", "property": "Mössbauer parameters", "of": {"nucleus": "57Fe"}, "method": {"name": "r²SCAN", "program": "dft", "known_error": "In our tests its isomer shifts missed 37 measured ones by 0.07 mm/s on average, and its splittings were typically a quarter off, but far more in FeSi, FeP and FeSe and where d orbitals are nearly degenerate."}, "notes": ["The parameters are for atoms at rest. Velocities are for the γ ray of 14.41 keV. The splitting has the sign of eQVzz, for the excited level's tabulated quadrupole moment Q of +160 mb (Stone, IAEA, INDC(NDS)-0833, 2021).", "The isomer shift is against α-iron, at room temperature, from the density at the nucleus by a straight line that is fitted to the measured shifts of 37 sites.", "Spin–orbit coupling is left out, which can move the gradients at and beside Ir. In our tests it moved some heavy elements' by next to nothing, and Bi's in Bi₂Se₃ by over half.", "The remaining notes are on the crystal's structure and ground state.", "r²SCAN puts the magnetic metals Cr, Fe and Co too low in energy beside many of their compounds, so one that has been made can seem unstable, most of all where that element is among its competing phases."], "values": {"sites": {"Fe": {"isomer_shift_mm_per_s": 0.4, "quadrupole_splitting_mm_per_s": -0.01, "Vzz_1e21_V_per_m2": -0.074, "asymmetry": 0, "Vzz_axis": "along c"}}}, "structure": {"cell": {"a": 3.925, "c": 5.558}, "sites": [["Fe", "1a", 0, 0, 0], ["Co", "1c", 0.5, 0.5, 0.5], ["Ir", "1b", 0.5, 0.5, 0], ["Ir", "1d", 0, 0, 0.5], ["Be", "2g", 0, 0.5, 0.2441], ["Si", "2g", 0, 0.5, 0.7554]], "relaxed_in": "r²SCAN", "starting_structure": "a calculated one from the Open Quantum Materials Database"}, "ground_state": {"method": "r²SCAN", "program": "dft", "energy_above_hull_meV_per_atom": 9, "magnetic_order": "none"}, "notes_on_the_results": {"notes": ["By Löwdin's projections, Fe's d orbitals hold 7.13 electrons, and dxy + dx²−y² − (dxz + dyz)/2 − dz² is −0.01, with z along the axis of Vzz. These counts move charge from anions to cations, so they compare only between sites with like neighbours, and to about 0.03 electron. A positive imbalance makes Vzz more positive, but uneven p orbitals, which aren't counted, often outweigh it."]}, "run_times": {"this_property": ["r²SCAN single point with electric field gradients (8 atoms, 4,500 k-points): 12 s on 16 vCPUs (AMD EPYC).", "r²SCAN single point with electric field gradients (8 atoms, 2,048 k-points): 19 s on 4 vCPUs (AMD EPYC).", "r²SCAN single point (8 atoms, 972 k-points): 13 s on 4 vCPUs (AMD EPYC).", "Together these used 5.3 vCPU-minutes."]}}